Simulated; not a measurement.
{"formula": "RuS", "space_group": "P4/nmm", "property": "electric field gradients and quadrupole couplings", "method": {"name": "r²SCAN+rVV10", "program": "dft", "known_error": "In our tests on 74 crystals, 83 quadrupole couplings of various elements lay typically 10% from the measured ones, and within 25% four times in five, though small ones can be far off."}, "notes": ["The gradients are for atoms at rest. Vzz is the tensor's principal value of largest size. A coupling is the size of eQVzz/h, for the isotope's tabulated quadrupole moment Q (Stone, IAEA, INDC(NDS)-0833, 2021)."], "caution": "Some of these results are doubtful; see the notes after them.", "structure": {"origin_choice": 2, "cell": {"a": 3.868, "c": 4.793}, "sites": [["Ru", "2a", 0.75, 0.25, 0], ["S", "2c", 0.25, 0.25, 0.2554]], "relaxed_in": "r²SCAN+rVV10", "starting_structure": "a calculated one from the Alexandria database"}, "values": {"sites": {"Ru": {"Vzz_1e21_V_per_m2": 3.03, "asymmetry": 0.0, "isotope": "101Ru", "quadrupole_coupling_size_MHz": 33.7, "highest_NQR_line_MHz": 10.1}, "S": {"Vzz_1e21_V_per_m2": -6.42, "asymmetry": 0.0, "Vzz_axis": "along c", "isotope": "33S", "quadrupole_coupling_size_MHz": 10.8, "highest_NQR_line_MHz": 5.39}}}, "ground_state": {"method": "r²SCAN+rVV10", "program": "dft", "energy_above_hull_meV_per_atom": 147, "magnetic_order": "none"}, "notes_on_the_results": {"notes": ["By Löwdin's projections, S's p orbital along the axis of Vzz holds 1.51 electrons, and the two across it 1.34 each on average. These counts move charge from anions to cations, so they compare only between sites with like neighbours, and to about 0.03 electron. In our tests an imbalance of under 0.2 electron followed the gradient poorly.", "At Ru, a coarser mesh of k-points may change the gradient by up to a quarter, or by 0.04 × 10²¹ V/m² where it is small."]}, "run_times": {"this_property": ["r²SCAN+rVV10 single point with electric field gradients, 2 runs (4 atoms): 6 s (5,400 k-points) and 12 s (14,112 k-points) on 16 vCPUs (AMD EPYC).", "r²SCAN+rVV10 single point (4 atoms, 2,880 k-points): 16 s on 4 vCPUs (AMD EPYC).", "Together these used 5.9 vCPU-minutes."]}}